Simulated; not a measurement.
{"formula": "Sr2PdCmO6", "space_group": "P2_1/c", "property": "relaxed structure and formation energy", "method": {"name": "r²SCAN", "program": "dft", "known_error": "On compounds of Pa to Cm in our tests, with or without rVV10, it missed over 50 measured formation enthalpies by 0.07 to 0.08 eV per atom and 147 volumes by 2.2% on average."}, "notes": ["DFT took every step of the relaxation. No distortion of lower symmetry was looked for, except any that an order of spins or orbitals brings, so the crystal may be unstable against one.", "The values with spin–orbit coupling rest on a further run, with no atom moved and the spins started along c. All the others leave it out. With Pa to Cm we haven't tested the coupling's effect on the formation energy against measurement, and it can differ much between functionals and between programs.", "The hull is built from a list of measured and predicted phases of these elements, in the same method. Most of those were relaxed by a learned potential and then loosely by DFT, which in a few left the potential's cell as it was.", "In our tests the cohesive energies of 22 transition metals missed by 0.4 eV per atom on average, and a compound carries its elements' errors in proportion.", "In our tests the cohesive energies of Th to Cm missed by up to 1 eV per atom.", "The density takes Cm's mass number as 247.", "The states at the Fermi level are averaged over about 0.1 eV.", "A label such as O1 counts that element's sites, in the structure's order.", "Our list of phases has no other structure of this formula, so none was compared.", "Nearly all the compounds of Cm from which the hull is built are copies of like elements' compounds, so a missing competing phase is likelier than usual.", "Curium has no stable isotope, so this crystal is radioactive.", "Without a U, r²SCAN can turn an insulating oxide or halide with moments into a metal.", "r²SCAN can choose the wrong magnetic order in a metal."], "values": {"formation_energy_eV_per_atom": -2.333, "energy_above_hull_meV_per_atom": 20, "cohesive_energy_eV_per_atom": 5.18, "band_gap_eV": 0.0, "states_at_fermi_level_per_eV_per_atom": 0.4, "unenhanced_sommerfeld_coefficient_mJ_per_K2_per_mol_of_atoms": 0.94, "density_g_per_cm3": 7.49, "volume_Å3_per_atom": 13.86, "magnetic_order": "ferromagnetic", "kind_of_order_is_decided_in_this_method": true, "net_moment_μB_per_formula_unit": 6.0, "formation_energy_with_spin_orbit_eV_per_atom": -2.363, "band_gap_with_spin_orbit_eV": 0.0, "states_at_fermi_level_with_spin_orbit_per_eV_per_atom": 0.41, "dimensions_of_bonding": 3, "is_polar": false, "nearest_neighbours_Å": {"Pd–O": 2.01, "Cm–O": 2.16, "Sr–O": 2.55}, "neighbours": {"Sr": "11 O at 2.55 to 3.41 Å [1 more O at 3.48 Å]", "Pd": "6 O (4 at 2.01 and 2 at 2.02 Å) [PdO₆ octahedron]", "Cm": "6 O (2 at 2.16, 2 at 2.19 and 2 at 2.20 Å) [CmO₆ octahedron]", "O1": "1 Pd at 2.01 Å, 1 Cm at 2.20 Å and 3 Sr (1 at 2.56, 1 at 2.77 and 1 at 2.86 Å)", "O2": "1 Pd at 2.02 Å, 1 Cm at 2.19 Å and 3 Sr (1 at 2.56, 1 at 2.75 and 1 at 2.96 Å)", "O3": "1 Pd at 2.01 Å, 1 Cm at 2.16 Å and 4 Sr (2 at 2.55 to 2.67 and 2 at 3.25 to 3.33 Å)"}, "shortest_distances_of_other_pairs_Å": {"Sr–Pd": 3.38, "Sr–Cm": 3.41}, "lowest_mixture_of_other_formulas": [{"formula": "Sr7Pd4O15", "space_group": "Pc", "share_of_atoms": 0.578, "formation_energy_eV_per_atom": -1.985, "structure_is_by_analogy": true}, {"formula": "CmO2", "space_group": "Fm-3m", "share_of_atoms": 0.3, "formation_energy_eV_per_atom": -3.026}, {"formula": "Sr4PdO6", "space_group": "R-3c", "share_of_atoms": 0.122, "formation_energy_eV_per_atom": -2.442, "structure_is_from": "the Materials Project"}], "energy_above_that_mixture_meV_per_atom": 20}, "structure": {"cell": {"a": 5.839, "b": 5.831, "c": 9.952, "beta": 125.1}, "sites": [["Sr", "4e", 0.2384, 0.0334, 0.7472], ["Pd", "2a", 0, 0, 0], ["Cm", "2d", 0.5, 0, 0.5], ["O", "4e", 0.1656, 0.227, 0.4609], ["O", "4e", 0.2308, 0.7076, 0.4598], ["O", "4e", 0.3159, 0.017, 0.2396]], "relaxed_in": "r²SCAN", "before_relaxation": {"source": "a guess, made by putting other elements into another crystal's structure, with its cell estimated from like compounds, by learned potentials and a fit to DFT's volumes", "space_group": "P2_1/c", "cell": {"a": 5.761, "b": 5.809, "c": 9.949, "beta": 124.91}, "sites": [["Sr", "4e", 0.241, 0.0327, 0.7491], ["Pd", "2a", 0, 0, 0], ["Cm", "2d", 0.5, 0, 0.5], ["O", "4e", 0.163, 0.2268, 0.4618], ["O", "4e", 0.2344, 0.7038, 0.4623], ["O", "4e", 0.3089, 0.0162, 0.2372]]}}, "notes_on_the_results": {"notes": ["Through its 11 O, Sr shares faces with 5 Sr, 3 Pd and 3 Cm, edges with 1 Sr, 1 Pd and 1 Cm, and corners with 10 Sr. Through its 6 O, Pd shares faces with 6 Sr, edges with 2 Sr, and corners with 6 Cm. Through its 6 O, Cm shares faces with 6 Sr, edges with 2 Sr, and corners with 6 Pd.", "The formation energy is relative to fcc Sr (ferromagnetic in r²SCAN, unlike the real metal; the moments lower that metal by about 8 meV per Sr atom), fcc Pd (ferromagnetic in r²SCAN, unlike the real metal; the moments lower that metal by about 10 meV per Pd atom), antiferromagnetic distorted double hcp Cm and O₂ molecules.", "The relaxed crystal is itself among the listed phases, one built by analogy with a form of Sr₂CePdO₆."]}, "run_times": {"relaxation_and_ground_state": ["r²SCAN single point (20 atoms, 36 k-points, spin-polarised): 75 s on 4 vCPUs (Intel Xeon).", "r²SCAN single point, 16 runs (spin-polarised): from 20 s (20 atoms, 72 k-points, light settings) to 5.3 min (80 atoms, 24 k-points, light settings) on 16 vCPUs, summing to 23 min.", "r²SCAN relaxation, 5 runs (spin-polarised): from 4.8 min (20 atoms, 150 k-points, 8 steps) to 15 min (40 atoms, 180 k-points, 5 steps) on 16 vCPUs (Intel Xeon), summing to 53 min.", "r²SCAN single point with band energies, 2 runs (20 atoms, 360 k-points, spin-polarised): 2.8 min (bands at 10 k-points) and 4.0 min (bands at 226 k-points) on 16 vCPUs (Intel Xeon).", "r²SCAN single point with density of states (20 atoms, 64 k-points, 512-point k-mesh for the density of states, spin-polarised): 69 s on 16 vCPUs (Intel Xeon).", "r²SCAN+SOC single point with density of states (20 atoms, 64 k-points, 512-point k-mesh for the density of states): 8.3 min on 16 vCPUs (Intel Xeon).", "Together these used 25 vCPU-hours."]}}